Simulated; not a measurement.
{"formula": "MgAl2O4", "space_group": "Fd-3m", "property": "a dopant's or impurity's charge states, levels and formation energy", "of": {"defect": "Si on Mg's site"}, "series": ["Guests on Mg's site in MgAl2O4 (Fd-3m)", "Si on Mg's site in different crystals"], "results": {"r²SCAN": {"method": {"name": "r²SCAN supercell at one k-point, searched from several starting structures in PBEsol, corrected for its size, and set against HSE06's band edges, with the energies of the states that are stable or nearly so from a larger supercell of 182 atoms", "program": "VASP 6.6.1 for the supercells and the alignment of the band edges, and our DFT code for the host's permittivities, gap in HSE06 and competing phases, with our own scripts for the search, the relaxations and the size correction", "known_error": "As it's run here, against 16 measured levels of s and p elements on a site (12 in Si or Ge), this method was 0.09 eV off on average, or 7% of the gap (34% at worst), where guessing mid-gap is 31% off. That passed our mark. It gave no value for 2 more. The tests of the method as it's run here weren't blind: the calculation, and our rules for which values count, were refined after results on those cases had been seen, though nothing was fitted to them. Formation energies were checked only for 8 interstitial 3d metals in Si, and were 0.43 eV (16%) from measured ones on average, and mostly too low.", "formation_energies": "They are VASP's, all lowered by 0.19 eV, which is our DFT code's difference from it on single points at a charge of +2, each with its own elements. That is because VASP's PAW files here are lighter."}, "values": {"host_band_gap_in_HSE06_eV": 7.18, "stable_charges": null, "transition_levels": [{"charges": "+2/+1", "above_valence_band_eV": null, "below_conduction_band_eV": null}, {"charges": "+1/0", "above_valence_band_eV": null, "below_conduction_band_eV": null}], "formation_energy_with_fermi_level_at_valence_band_top_eV": {"+2": -7.95, "+1": null, "0": 4.48}, "formation_energy_with_fermi_level_in_mid_gap_eV": -0.77, "growth_for_these_energies": {"favours_the_defect": "most", "chemical_potentials_from_elements_at_0_K_eV": {"Si": 0.0, "Mg": -1.69}, "in_equilibrium_with": ["elemental Si", "solid Al₂SiO₅ from the Materials Project", "solid Al₂O₃ from the Materials Project"]}, "unpaired_electrons": {"+2": 0, "+1": 1, "0": 0}}, "bader_charges": {"method": "Bader's partition of r²SCAN's density in our DFT code, on VASP's structures and spins, in units of e. They are usually much smaller than formal charges.", "by_the_cell's_charge": {"+2": {"guest": 3.3, "atom_that_it_replaces": 1.75, "nearest_neighbours": [{"element": "O", "count": 4, "mean_charge": -1.72, "in_the_perfect_crystal": -1.73}]}, "0": {"guest": 1.8, "atom_that_it_replaces": 1.75, "nearest_neighbours": [{"element": "O", "count": 3, "mean_charge": -1.75, "in_the_perfect_crystal": -1.73}]}}}, "second_code": {"method": "Our DFT code repeated the stable states in r²SCAN as single points on VASP's structures and spins, with its own PAW files and its own energies of the elements. It then searched each for a lower electronic state, with the spin free and the atoms held. The structures, the band edges, any change in a larger supercell and any hydrogen-like estimate are taken from the first calculation, so those aren't checked. For a localised carrier only the closed shell at its structure was repeated, since its energy is taken from that.", "formation_energy_from_the_elements_in_mid_gap": {"dft_eV": 0.92, "difference_as_percent": -17.1}, "search_by_charge": {"+2": "It found no state more than 0.05 eV lower.", "0": "It found no state more than 0.05 eV lower."}}}, "HSE06": {"method": {"name": "HSE06 supercell at one k-point, with the atoms relaxed from where r²SCAN left them after a search in PBEsol, and corrected for its size, with r²SCAN's changes of energy in a larger supercell of 182 atoms", "program": "Our DFT code, after the semilocal runs in VASP 6.6.1, with our own scripts for the search, the relaxations and the size correction", "known_error": "As it's run here, against 18 measured levels of s and p elements on a site (13 in Si or Ge), this method was 0.08 eV off on average, or 9% of the gap (36% at worst), and mostly too high, where guessing mid-gap is 32% off. That passed our mark. The tests of the method as it's run here weren't blind: the calculation, and our rules for which values count, were refined after results on those cases had been seen, though nothing was fitted to them."}, "values": {"host_band_gap_eV": 7.18, "stable_charges": [2, 0], "further_charges_may_be_stable": true, "transition_levels": [{"charges": "+2/0", "above_valence_band_eV": 6.12, "below_conduction_band_eV": 1.06}]}}, "DD-RSH-CAM": {"method": {"name": "DD-RSH-CAM supercell at one k-point, with the atoms relaxed from where r²SCAN left them after a search in PBEsol, and corrected for its size, with r²SCAN's changes of energy in a larger supercell of 182 atoms", "program": "Our DFT code, after the semilocal runs in VASP 6.6.1, with our own scripts for the search, the relaxations and the size correction", "known_error": "As it's run here, against 16 measured levels of s and p elements on a site (13 in Si or Ge), this method was 0.10 eV off on average, or 10% of the gap (42% at worst), and mostly too high, where guessing mid-gap is 31% off. That passed our mark. It gave no value for 2 more. The tests of the method as it's run here weren't blind: the calculation, and our rules for which values count, were refined after results on those cases had been seen, though nothing was fitted to them."}, "values": {"host_band_gap_eV": 9.23, "stable_charges": [2, 0], "further_charges_may_be_stable": true, "transition_levels": [{"charges": "+2/0", "above_valence_band_eV": 7.7, "below_conduction_band_eV": 1.54}]}}}, "formation_energy_from_the_elements_in_mid_gap": {"about": "The guest comes from its element at 0 K, and any atom that it replaces returns to its own, so no compound limits their chemical potentials. The Fermi level is in the middle of HSE06's gap, and each method has its own lowest charge there. The elements have r²SCAN's structures and magnetic orders in each method, but for weak moments and moves worth under 0.05 eV, and any change that r²SCAN found in a larger supercell is added in each. Unless it's noted otherwise, the r²SCAN and rev-vdW-DF2 values are VASP's, shifted by our DFT code's difference from it on single points in r²SCAN. The HSE06 value comes from the same code and supercells as its levels, with no dispersion forces. The rev-vdW-DF2 value comes from single points in VASP on r²SCAN's structures and spins, at each charge within 0.5 eV of the lowest in r²SCAN. HSE06's and rev-vdW-DF2's formation energies haven't been checked against measurements.", "r²SCAN": {"program": "VASP, shifted towards our DFT code", "charge": 2, "energy_eV": 0.92}, "HSE06": {"program": "our DFT code", "charge": 2, "energy_eV": 0.95, "by_charge_with_fermi_level_at_valence_band_top_eV": {"+2": -6.23, "0": 6.01}}, "rev-vdW-DF2": {"program": "VASP, shifted towards our DFT code", "charge": 2, "energy_eV": 0.92}, "agreement": {"on_the_sign": "they agree", "spread_eV": 0.03, "spread_as_percent_of_the_mean_size": 3}}, "explaining_quantities": {"about": "These are for the first supercell, and the charges that came out stable, except those whose energy is only an estimate. Each functional relaxes from the last one's structure, and stops once it's predicted to gain under 8 meV more (16 in r²SCAN, after its first step), so distances may be a few hundredths of an Å off its own minimum, or still the last one's. One k-point can split bonds that should be equal, by as much as 6% for a soft centre in a narrow gap, and so a splitting of that size doesn't show a real distortion. A guest's move off its site may be false too. Orbitals are Kohn–Sham ones at the supercell's one k-point, which misses the band edges, and count from that functional's own valence-band top with no correction for the cell's charge, so they aren't transition levels. The nearest atoms needn't all be bonded.", "host_band_edges_on_r²SCAN's_structure_with_the_mean_potentials_aligned": {"r²SCAN": {"valence_band_top_eV": 0.0, "conduction_band_bottom_eV": 6.2}, "HSE06": {"valence_band_top_eV": -0.86, "conduction_band_bottom_eV": 6.32}}, "host_static_permittivity_in_r²SCAN_principal_values": [8.0, 8.0, 8.0], "r²SCAN": {"moments_and_shares": "within VASP's atomic spheres", "nearest_atoms_of_the_replaced_atom_Å": {"O": [1.94, 1.94, 1.94, 1.94]}, "by_charge": {"+2": {"is_settled": false, "nearest_atoms_Å": {"O": [1.67, 1.67, 1.67, 1.67]}, "guest_off_its_site_Å": 0.0, "largest_move_of_a_host_atom_Å": 0.27, "the_cell's_moment_μB": 0, "highest_filled_orbital": {"eV": -0.06, "percent_on_the_guest": 0}, "lowest_empty_orbital": {"eV": 6.7, "percent_on_the_guest": 4}}, "+1": {"is_settled": false, "nearest_atoms_Å": {"O": [1.79, 1.79, 1.79, 1.79]}, "guest_off_its_site_Å": 0.24, "largest_move_of_a_host_atom_Å": 0.39, "percent_of_the_trapped_carrier_on_the_guest": 34}, "0": {"is_settled": false, "nearest_atoms_Å": {"O": [1.78, 1.79, 1.79], "Mg": [2.51]}, "guest_off_its_site_Å": 0.9, "largest_move_of_a_host_atom_Å": 0.15, "the_cell's_moment_μB": 0, "highest_filled_orbital": {"eV": 3.95, "percent_on_the_guest": 40}, "lowest_empty_orbital": {"eV": 6.97, "percent_on_the_guest": 7}}}}, "HSE06": {"moments_and_shares": "Hirshfeld's and Voronoi's, in our DFT code", "nearest_atoms_of_the_replaced_atom_Å": {"O": [1.94, 1.94, 1.94, 1.94]}, "by_charge": {"+2": {"nearest_atoms_Å": {"O": [1.67, 1.67, 1.67, 1.67]}, "guest_off_its_site_Å": 0.01, "largest_move_of_a_host_atom_Å": 0.28, "the_cell's_moment_μB": 0, "highest_filled_orbital": {"eV": -0.07, "percent_on_the_guest": 0}, "lowest_empty_orbital": {"eV": 7.69, "percent_on_the_guest": 3}}, "0": {"nearest_atoms_Å": {"O": [1.76, 1.77, 1.77], "Mg": [2.5]}, "guest_off_its_site_Å": 0.92, "largest_move_of_a_host_atom_Å": 0.18, "the_cell's_moment_μB": 0, "highest_filled_orbital": {"eV": 4.26, "percent_on_the_guest": 42}, "lowest_empty_orbital": {"eV": 8.0, "percent_on_the_guest": 3}}}}, "DD-RSH-CAM": {"moments_and_shares": "Hirshfeld's and Voronoi's, in our DFT code", "nearest_atoms_of_the_replaced_atom_Å": {"O": [1.95, 1.95, 1.95, 1.95]}, "by_charge": {"+2": {"nearest_atoms_Å": {"O": [1.65, 1.66, 1.66, 1.66]}, "guest_off_its_site_Å": 0.01, "largest_move_of_a_host_atom_Å": 0.3, "the_cell's_moment_μB": 0, "highest_filled_orbital": {"eV": -0.07, "percent_on_the_guest": 0}, "lowest_empty_orbital": {"eV": 9.86, "percent_on_the_guest": 2}}, "0": {"nearest_atoms_Å": {"O": [1.75, 1.75, 1.75], "Mg": [2.49]}, "guest_off_its_site_Å": 0.93, "largest_move_of_a_host_atom_Å": 0.19, "the_cell's_moment_μB": 0, "highest_filled_orbital": {"eV": 4.89, "percent_on_the_guest": 44}, "lowest_empty_orbital": {"eV": 10.12, "percent_on_the_guest": 3}}}}}, "structure": {"host": {"relaxed_in": "r²SCAN", "relaxed_by": "our DFT code", "origin_choice": 2, "cell": {"a": 8.085}, "sites": [["Mg", "8a", 0.125, 0.125, 0.125], ["Al", "16d", 0.5, 0.5, 0.5], ["O", "32e", 0.2636, 0.2636, 0.2636]], "starting_structure": "a measured one from the Crystallography Open Database"}, "defect_in_r²SCAN": {"supercell_vectors_Å": [[-8.085, -4.042, 4.042], [-4.042, 4.042, 8.085], [-4.042, 8.085, -4.042]], "the_16_nearest_atoms_from_the_guest_by_charge_Å": {"+2, not settled": [["O", -0.97, 0.96, -0.97], ["O", 0.97, -0.97, -0.96], ["O", -0.96, -0.97, 0.97], ["O", 0.97, 0.97, 0.96], ["Al", -3.07, 0.98, -0.99], ["Al", -0.99, 0.98, -3.08], ["Al", -0.99, -0.98, 3.08], ["Al", 3.08, -0.98, -0.99], ["Al", -3.08, -0.99, 0.99], ["Al", 3.08, 1.0, 0.98], ["O", 0.9, 0.89, -3.14], ["Al", 0.99, -0.99, -3.08], ["O", -3.14, 0.89, 0.9], ["O", 3.15, -0.88, 0.89], ["O", 0.89, -0.88, 3.15], ["Al", 0.98, 1.0, 3.09]], "+1, not settled": [["O", -1.04, 1.02, -1.04], ["O", 0.88, -0.89, -1.27], ["O", -1.27, -0.89, 0.89], ["O", 0.88, 1.29, 0.88], ["Mg", 1.83, -1.81, 1.83], ["O", 3.03, -0.74, 0.75], ["O", 0.74, -0.74, 3.04], ["Al", 2.93, -0.85, -1.14], ["Al", -1.15, -0.85, 2.92], ["Al", 2.93, 1.15, 0.85], ["Al", 0.85, 1.15, 2.93], ["O", 0.78, -3.08, 0.78], ["Al", -1.13, -2.95, 0.87], ["Al", 0.87, -2.95, -1.13], ["O", 3.01, 1.05, -1.05], ["O", -1.05, 1.05, 3.01]], "0, not settled": [["O", -0.5, 1.64, -0.5], ["O", 1.64, -0.51, -0.51], ["O", -0.51, -0.51, 1.64], ["Mg", -1.45, -1.46, -1.45], ["O", -0.37, -2.76, -0.37], ["O", -2.75, -0.4, -0.38], ["O", -0.38, -0.4, -2.75], ["O", 1.63, 1.64, 1.63], ["Al", -0.49, 1.5, -2.57], ["Al", -2.57, 1.5, -0.48], ["Al", -0.49, -2.58, 1.52], ["Al", 1.52, -2.58, -0.48], ["Al", 1.52, -0.5, -2.59], ["Al", -2.59, -0.5, 1.52], ["O", -2.65, 1.4, 1.4], ["O", 1.4, 1.4, -2.64]]}}}, "notes": {"on all the methods": ["Charges from +2 to 0 were calculated, in a supercell of 84 atoms whose images lie 9.9 Å apart. There, at one mean-value k-point, away from Γ, VASP relaxed 22 defect structures with PBEsol, and then, with r²SCAN, the best at each charge that the defect held. A relaxation stops, often at its first step in the second functional, once it is predicted to gain under 4 meV more in the first or 8 meV in the second (16 after its first step), and that gain is counted. One that runs out of steps may have up to 50 meV left. The size correction (after Kumagai and Oba) uses a static permittivity of 8.0. Of the structures in PBEsol, 8 began from random distortions, at charges of +2 and 0. Where PBEsol left other forms near the best there, the lowest few were relaxed in r²SCAN too. Last, four in PBEsol began from the best structure of a nearby charge. That stage found no clearly lower state that is counted.", "No run was made at a negative charge, since the search stops where PBEsol shows no level of the defect's own for more electrons, so such a state isn't ruled out.", "Only the nearest neighbours are listed, so longer bonds may be left out.", "Every value leaves out spin–orbit coupling, which in r²SCAN hardly changes the host's gap.", "The host was relaxed with its symmetry kept. On a coarser k-mesh that both codes took, VASP's gap with the supercell's PAW files differs from our DFT code's in HSE06 by −0.018 eV (−0.3%), and in DD-RSH-CAM by −0.079 eV (−0.9%). The conduction-band bottom is set by our DFT code's gap, so depths below it from VASP's cells would change by as much against VASP's own.", "DD-RSH-CAM's share of exact exchange comes from the electronic permittivity in r²SCAN, and wasn't made self-consistent. Fitted to the screening in the random-phase approximation on r²SCAN's bands, its inverse range is 1.50 Å⁻¹.", "The search can still miss a lower structure. In 91 settled defects of a random sample, twelve further random starting structures at each charge that they held lowered the least energy at some Fermi level by over 0.1 eV in 11, in r²SCAN's first supercell. The median of those falls was 0.4 eV (17% of the gap), and the largest 1.9 eV. Counting unstable charges too, 27 of 424 states fell by over 0.1 eV. This record's values include no such further random structures.", "To scale any error here, 0.1 eV is 1.4% of this crystal's gap in HSE06. The tests and other runs of ours that the methods' notes cite mostly used earlier builds of the programs."], "on r²SCAN": ["Aligned by the mean electrostatic potential, HSE06's valence-band top lies 0.86 eV below r²SCAN's, and its conduction-band bottom 0.11 eV above r²SCAN's, whose gap is 6.20 eV with the supercell's settings. Unless it is said below, a deep level stays put while those edges move, so its depth changes by that edge's shift.", "With r²SCAN, VASP also relaxed the states that are stable or nearly so in a larger supercell, of 182 atoms whose images lie 12.8 Å apart, and corrected them likewise. That changed their energies by −0.01 eV at +2, −0.02 eV at +1 with the electron trapped and +0.01 eV at 0. The results include those changes, while the structures and the relaxation that follows a capture are the first cell's. Any other charge takes the change of the nearest one that was repeated without a trapped carrier. Counting from the valence-band top, the first cell alone gave (+2/+1) at 5.66 eV; (+1/0) unsettled at 6.75 eV. Not all of that is settled.", "The charges' crossing (+2/0) lies 6.22 eV above the valence-band top.", "At a charge of +2, it has 4 O at 1.67 Å, where Mg had 4 O at 1.94 Å. At a charge of 0, it has 3 O at 1.79 Å, where Mg had 4 O at 1.94 Å (of which 1 O is now 2.83 Å away), and lies 0.9 Å off the site. At a charge of +1 the defect has the localised electron. 34% of its orbital is on one Si, with 44% in all on three O nearby. The Si's 4 bonds to O, of 1.67 Å, lengthen by 0.12 Å. The Si moves 0.24 Å relative to those neighbours.", "The following capture's numbers are only for information, and aren't settled, since the energy of one of its two charges isn't. At a charge of +1 the defect can capture a hole from the valence-band top, which frees 5.64 eV. The atoms then move, by 2.2 amu^½ Å in mass-weighted distance, and give 2.74 eV to phonons, so the emission peaks at 2.90 eV. Of that relaxation, 0.56 eV is the correction for the cell's size, mostly for the ions' polarisation beyond it. The motion and its forces are only those within the cell. By the forces that set off that motion, the phonons' mean energy is 76 meV, and so the Huang–Rhys factor is 36. That makes the band 1.08 eV wide at half its height in the cold, and 1.13 eV at 300 K. The two states' parabolas cross 0.77 eV up, which is the classical barrier to capture without light. Any error in HSE06's gap passes into these energies.", "At a charge of +1 the electron is loosely trapped. In our tests such ones came out up to 1.1 eV deeper than in HSE06, so that charge's energy and levels aren't settled.", "These numbers aren't settled, and are only for information. The charges that came out stable are +2, +1 and 0. With the Fermi level at the valence-band top, the formation energy came out at −2.31 eV at a charge of +1. A localised carrier's energy is from an orbital of the distorted cell without it, and moves with its band edge from r²SCAN to HSE06. Counted from the valence-band top, the runs put the level (+2/+1) at 5.64 eV and the level (+1/0) at 6.79 eV.", "O₂ is taken as no richer than at 1000 K and 1 bar, and all else is at 0 K. With the Fermi level less than 3.98 eV above the valence-band top its energy is below zero, so it would form until it had pushed the Fermi level back.", "HSE06 often makes so wide a gap too narrow, by a few tenths of an eV or, in the widest, by over 2 eV, so levels may lie further from one edge or both than is given, and one just inside the true gap may be missed. The edges' error also passes into the formation energies of charged states, and of those with a shallow or localised carrier.", "The chemical potentials rest on energies at 0 K in r²SCAN, by our DFT code, of the elements, the host and any competing phases, each relaxed within its symmetry and searched for lower magnetic states in small cells. Those phases were picked from lists of known and predicted crystals by earlier calculations and learned potentials' estimates, so one may have been missed. Unmeasured cells that seem to be only the host with a little of the guest weren't counted."], "on HSE06": ["Our DFT code then relaxed the perfect cell and four of the defect's structures in HSE06, on the same lattice. The perfect cell's atoms hardly moved. The valence-band top and the gap of 7.18 eV are HSE06's by our DFT code for the crystal's own cell, whose atoms were relaxed likewise, but on a k-mesh and with its symmetry kept. That hardly changed the gap.", "At each structure's end our DFT code searched for a lower electronic state, with the net spin free. The atoms were held in that search, so it can miss a state that is lower only once they have moved. For the states that count it found none more than 0.03 eV lower.", "With r²SCAN, VASP also relaxed the states that are stable or nearly so in a larger supercell, of 182 atoms whose images lie 12.8 Å apart, and corrected them likewise. That changed their energies by −0.01 eV at +2, −0.02 eV at +1 and +0.01 eV at 0. HSE06 wasn't run in that cell, and its energies at those charges are given the same changes. Any other charge takes the change of the nearest one that was repeated without a trapped carrier. Where its own electron is spread and not trapped, that state takes the change of the one without it.", "As the Fermi level rises through the gap, the defect's charge goes from +2 to 0. (+2/0) lies 6.12 eV above the valence-band top and 1.06 eV below the conduction-band bottom. It takes more than one electron at once (negative U), and there the charge +1 lies 0.38 eV higher. No negative state was found to be stable in the gap.", "Counting from the valence-band top, the study from r²SCAN's energies, in the same gap, has (+2/+1) at 5.64 eV; (+1/0) unsettled at 6.79 eV. That study's energy at a charge of +1 isn't plain r²SCAN's, whose self-interaction tends to spread a carrier. The trapped electron's energy is taken from its orbital, as calculated in the same structure without that carrier. Not all of that study's levels are settled.", "At a charge of +2, it has 4 O at 1.67 Å, where Mg had 4 O at 1.94 Å. At a charge of 0, it has 3 O at 1.77 Å, where Mg had 4 O at 1.94 Å (of which 1 O is now 2.89 Å away), and lies 0.9 Å off the site.", "The defect's own relaxation in HSE06 gained 0.01 eV at +2, 0.01 eV at +1 and 0.02 eV at 0. With self-interaction taken out, the study in r²SCAN traps an electron 1.54 eV from the conduction-band bottom, at a charge of +1. Methods can differ by half an eV or more on such a carrier, even on one structure.", "The following capture's numbers are only for information, and aren't settled, since one of its two states isn't counted as stable. At a charge of 0 the defect can capture a hole from the valence-band top, which frees 5.74 eV. The atoms then move, by 4.4 amu^½ Å in mass-weighted distance, and give 2.15 eV to phonons, so the emission peaks at 3.59 eV. Of that relaxation, 0.44 eV is the correction for the cell's size, mostly for the ions' polarisation beyond it. The motion and its forces are only those within the cell. By the forces that set off that motion, the phonons' mean energy is 77 meV, and so the Huang–Rhys factor is 28. That makes the band 0.96 eV wide at half its height in the cold, and 1.01 eV at 300 K. The two states' parabolas cross 1.5 eV up, which is the classical barrier to capture without light. Any error in HSE06's gap passes into these energies. This capture is at the level (+1/0), 5.74 eV above the valence-band top and 1.44 eV below the conduction-band bottom. That isn't among the levels above, since the state at a charge of +1 misses being stable by 0.38 eV where it comes nearest. In that state, with one unpaired electron and 38% of the atoms' spin on one Si, it has 4 O at 1.78 Å, where Mg had 4 O at 1.94 Å.", "HSE06 often makes so wide a gap too narrow, by a few tenths of an eV or, in the widest, by over 2 eV, so levels may lie further from one edge or both than is given, and one just inside the true gap may be missed."], "on DD-RSH-CAM": ["Our DFT code then relaxed the perfect cell and four of the defect's structures in DD-RSH-CAM, on the same lattice. The perfect cell's atoms moved by up to 0.01 Å, which gained 0.05 eV, and the defect's structures were given the same moves beforehand. The valence-band top and the gap of 9.24 eV are DD-RSH-CAM's by our DFT code for the crystal's own cell, whose atoms were relaxed likewise, but on a k-mesh and with its symmetry kept. That narrowed the gap by 0.02 eV. DD-RSH-CAM's share of exact exchange falls from 100% at short range to 34% at long range, which is the inverse of the crystal's electronic permittivity, and is half way between at 0.3 Å.", "At each structure's end our DFT code searched for a lower electronic state, with the net spin free. The atoms were held in that search, so it can miss a state that is lower only once they have moved. For the states that count it found none more than 0.03 eV lower.", "With r²SCAN, VASP also relaxed the states that are stable or nearly so in a larger supercell, of 182 atoms whose images lie 12.8 Å apart, and corrected them likewise. That changed their energies by −0.01 eV at +2, −0.02 eV at +1 and +0.01 eV at 0. DD-RSH-CAM wasn't run in that cell, and its energies at those charges are given the same changes. Any other charge takes the change of the nearest one that was repeated without a trapped carrier. Where its own electron is spread and not trapped, that state takes the change of the one without it.", "As the Fermi level rises through the gap, the defect's charge goes from +2 to 0. (+2/0) lies 7.70 eV above the valence-band top and 1.54 eV below the conduction-band bottom. It takes more than one electron at once (negative U), and there the charge +1 lies 0.49 eV higher. No negative state was found to be stable in the gap.", "Counting from the valence-band top, the study from r²SCAN's energies, in HSE06's gap of 7.2 eV, has (+2/+1) at 5.64 eV; (+1/0) unsettled at 6.79 eV. That puts (+2/+1) 1.54 eV below HSE06's conduction-band bottom. That study's energy at a charge of +1 isn't plain r²SCAN's, whose self-interaction tends to spread a carrier. The trapped electron's energy is taken from its orbital, as calculated in the same structure without that carrier. Not all of that study's levels are settled.", "At a charge of +2, it has 4 O at 1.66 Å, where Mg had 4 O at 1.95 Å. At a charge of 0, it has 3 O at 1.75 Å, where Mg had 4 O at 1.95 Å (of which 1 O is now 2.94 Å away), and lies 0.9 Å off the site.", "The defect's own relaxation in DD-RSH-CAM gained 0.04 eV at +2, 0.05 eV at +1 and 0.07 eV at 0. With self-interaction taken out, the study in r²SCAN traps an electron 1.54 eV from the conduction-band bottom, at a charge of +1. Methods can differ by half an eV or more on such a carrier, even on one structure.", "The following capture's numbers are only for information, and aren't settled, since one of its two states isn't counted as stable. At a charge of 0 the defect can capture a hole from the valence-band top, which frees 7.21 eV. The atoms then move, by 4.7 amu^½ Å in mass-weighted distance, and give 2.15 eV to phonons, so the emission peaks at 5.06 eV. Of that relaxation, 0.46 eV is the correction for the cell's size, mostly for the ions' polarisation beyond it. The motion and its forces are only those within the cell. By the forces that set off that motion, the phonons' mean energy is 82 meV, and so the Huang–Rhys factor is 26. That makes the band 0.99 eV wide at half its height in the cold, and 1.03 eV at 300 K. The two states' parabolas cross 3.0 eV up, which is the classical barrier to capture without light. Any error in DD-RSH-CAM's gap passes into these energies. This capture is at the level (+1/0), 7.21 eV above the valence-band top and 2.03 eV below the conduction-band bottom. That isn't among the levels above, since the state at a charge of +1 misses being stable by 0.49 eV where it comes nearest. In that state, with one unpaired electron and 37% of the atoms' spin on one Si, it has 4 O at 1.76 Å, where Mg had 4 O at 1.95 Å.", "In our tests on oxides of Zn, Cd or main-group metals, DD-RSH-CAM's gap was usually wider than the measured one, in nine of them by 0.7 eV on average. So this gap may be too wide, and levels may lie nearer one edge or both than is given."]}, "run_times": ["HSE06 single point, with a search for lower states, in our DFT code, 2 runs (84 atoms): 163 to 206 s each on 8 vCPUs (AMD EPYC).", "HSE06 relaxation, with a search for lower states, in our DFT code, 6 runs (84 atoms): 75 to 695 s each on 8 vCPUs (AMD EPYC, Intel Xeon).", "HSE06 band edges of the host in our DFT code (14 atoms): 12 s on 16 vCPUs (AMD EPYC).", "HSE06 relaxation of the host's own cell in our DFT code (14 atoms): 20 s on 8 vCPUs (AMD EPYC).", "HSE06 band edges of the host in our DFT code (14 atoms): 80 s on 8 vCPUs (Intel Xeon).", "DD-RSH-CAM single point, with a search for lower states, in our DFT code, 2 runs (84 atoms): 335 to 523 s each on 8 vCPUs (AMD EPYC, Intel Xeon).", "DD-RSH-CAM relaxation, with a search for lower states, in our DFT code, 6 runs (84 atoms): 305 to 1,177 s each on 8 vCPUs (AMD EPYC, Intel Xeon).", "DD-RSH-CAM band edges of the host in our DFT code (14 atoms): 18 s on 16 vCPUs (AMD EPYC).", "DD-RSH-CAM relaxation of the host's own cell in our DFT code (14 atoms): 108 s on 8 vCPUs (Intel Xeon).", "DD-RSH-CAM band edges of the host in our DFT code (14 atoms): 52 s on 8 vCPUs (AMD EPYC).", "HSE06 single point of a reference in our DFT code, 2 runs (2 atoms): 11 to 24 s each on 8 vCPUs (AMD EPYC).", "r²SCAN single point, with a search for lower states, in our DFT code, 4 runs (84 atoms): 27 to 34 s each on 8 vCPUs (AMD EPYC).", "r²SCAN single point of a reference in our DFT code, 2 runs (2 atoms): 3 to 4 s each on 8 vCPUs (AMD EPYC)."]}